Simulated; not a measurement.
{"series": "CNC(CH2)NC*, on the clean faces of conductors", "what_changes": "the face", "about": "These values are gathered from the members' own records, and the series may have further members that aren't given here. A pair of members is compared in the methods that have both. The methods disagree on it if two put it in opposite orders, each by more than any stated margin, and it's otherwise too close to tell if one is within that margin. Signs are counted likewise. A percentage is null where the mean size is within the margin. Agreement between methods doesn't show that they're right.", "quantities": [{"quantity": "the energy of 4 CH4(g) + 2 NH3(g) → CNC(CH2)NC* + 10 H2(g), in eV", "methods_and_checks": ["Plane-wave PAW DFT. rev-vdW-DF2 made the structures and vibrations, from starts that learned potentials proposed, and r²SCAN+rVV10, optB88-vdW and RPBE are single points on those structures. optB88-vdW is close kin to rev-vdW-DF2, so their agreement shows little, and RPBE has no dispersion, so it binds large fragments too weakly. A star marks what is adsorbed. Each fragment is alone in its cell on a clean face, where a film that grows is crowded and rough. Energies are electronic, with no zero-point energy unless they say so. Against 9 binding energies of H, O and small molecules on Ru, Rh and Ir, derived from measurements, the mean absolute error was 0.33 eV (29% of the mean size) in rev-vdW-DF2, 0.49 (43%) in r²SCAN+rVV10, 0.33 (29%) in optB88-vdW and 0.29 (25%) in RPBE. In rev-vdW-DF2, all of them were too strong. RPBE's error is mostly that of NH₃ and two alkanes, which it binds too weakly or not at all. In rev-vdW-DF2, 7 differences between them of over 0.2 eV (0.61 on average) were 25% off, and 100% had the right sign. So rev-vdW-DF2 missed our pass mark (0.2 eV and 25%, with differences under 50% off and 85% right in sign). Trends between faces are barely tested. No measured case had a halogen, a precursor or a large ligand, or was on Mo or a compound."], "members": [{"member": "Co(0001)", "rev-vdW-DF2": 6.32, "r²SCAN+rVV10": 7.6, "optB88-vdW": 6.26, "RPBE": 8.05}, {"member": "CoSi(100)", "rev-vdW-DF2": 6.66, "r²SCAN+rVV10": 7.51, "optB88-vdW": 6.49, "RPBE": 7.94}, {"member": "Ni(111)", "rev-vdW-DF2": 6.1, "r²SCAN+rVV10": 7.12, "optB88-vdW": 6.02, "RPBE": 7.74}, {"member": "Rh(111)", "rev-vdW-DF2": 5.91, "r²SCAN+rVV10": 6.67, "optB88-vdW": 5.88, "RPBE": 7.54}, {"member": "Ru(0001)", "rev-vdW-DF2": 5.25, "r²SCAN+rVV10": 5.84, "optB88-vdW": 5.37, "RPBE": 7.41}], "agreement": {"margin": 0.05, "all methods but RPBE": {"on_each_member's_sign": {"agree": 5, "disagree": 0}, "on_each_pair's_order": {"agree": 9, "disagree": 1}}, "all methods": {"on_each_member's_sign": {"agree": 5, "disagree": 0}, "on_each_pair's_order": {"agree": 9, "disagree": 1}}, "r²SCAN+rVV10 against rev-vdW-DF2": {"on_each_member's_sign": {"agree": 5, "disagree": 0}, "on_each_pair's_order": {"agree": 9, "disagree": 1}, "mean_difference": 0.9, "mean_absolute_difference_as_percent_of_the_mean_size": 14.9, "mean_absolute_difference_in_changes_between_members_as_percent_of_their_mean_size": 50.8}, "optB88-vdW against rev-vdW-DF2": {"on_each_member's_sign": {"agree": 5, "disagree": 0}, "on_each_pair's_order": {"agree": 10, "disagree": 0}, "mean_difference": -0.044, "mean_absolute_difference_as_percent_of_the_mean_size": 1.5, "mean_absolute_difference_in_changes_between_members_as_percent_of_their_mean_size": 19.5}, "RPBE against rev-vdW-DF2": {"on_each_member's_sign": {"agree": 5, "disagree": 0}, "on_each_pair's_order": {"agree": 9, "disagree": 1}, "mean_difference": 1.69, "mean_absolute_difference_as_percent_of_the_mean_size": 27.9, "mean_absolute_difference_in_changes_between_members_as_percent_of_their_mean_size": 57.6}}}]}